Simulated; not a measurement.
{"property": "adsorption energy", "adsorbate": "SiH3Cl", "adsorbate_name": "chlorosilane", "adsorbate_formula": "H3ClSi", "surface": "amorphous SiO₂ with 4.1 OH per nm²", "series": ["Adsorption of the chlorosilanes on amorphous SiO₂ with 4.1 OH per nm², changing the number of Cl", "Adsorption of SiH3Cl on hydroxylated amorphous oxides, changing the oxide", "Adsorption of SiH3Cl on hydroxylated SiO₂, changing its form and face", "Adsorption of SiH3Cl on the metals, nitrides and oxides that meet in selective deposition, changing the surface"], "definition": "The energy of the slab with one adsorbate, less those of the relaxed clean slab and the free adsorbate, so that a negative one means binding. It has no zero-point, thermal or spin–orbit term.", "method": "Plane-wave PAW DFT, with a dipole correction and Gaussian smearing of 0.01 eV, extrapolated to none. r²SCAN+rVV10 relaxed the slabs at a cutoff of 570 eV with the Γ point. rev-vdW-DF2, RPBE-D3, HSE06-D3 and ωB97M-V are self-consistent single points on those structures, at 510 eV (570 for ωB97M-V). D3 is the dftd3 library's, with zero damping for RPBE and Becke–Johnson damping for HSE06. The free adsorbate is in a box, at Γ. The DFT code's cutoffs are the middle of a smooth edge, and its single points have its search for lower electronic states. The slab's runs have no spin, and that with the adsorbate was tested for a magnetic state.", "slab": "The slab was cut from a glass that the learned potential PET-MAD-S 1.6 quenched from the melt, and that r²SCAN+rVV10 relaxed to zero stress. Its lower part is held, and the cut bonds there are capped with H or OH. That potential chose which silanols to condense, and annealed the top, and r²SCAN+rVV10 then chose among several forms. Its cell has 60 O, 29 Si and 12 H, and one adsorbate on one side, which is 0.69 per nm².", "search": "The learned potential PET-MAD with D3 proposed poses from 80 starts and 48 further moves. DFT took a few steps in 10 trials, and went on to relax 4. The search was for the whole molecule, and didn't look for its reactions, whose products may lie much lower. Starts were put in contact, so a barrier may lie between the gas and a structure here.", "known_errors": "Against 14 measured energies of small molecules on hydroxylated silica, r²SCAN+rVV10 failed our check. It missed them by 0.51 eV on average (95% of their mean), mostly binding too strongly, and changes between like cases by 0.30 eV (326%). The other methods' errors in the energies were 83% in rev-vdW-DF2, 78% in RPBE-D3, 101% in HSE06-D3 and 93% in ωB97M-V. All but one of those cases set a powder against the best site of a small patch of glass, which has deep hollows and strained Si. They leave out additions across a Si–O bond, by a rule made after the first results. On quartz, the one crystal, r²SCAN+rVV10's error was 5%. None of those adsorbates had Cl or Si. In 76 adsorptions of molecules on silicon and, less often, its oxide and nitride, mostly weak ones, the mean differences from our values corrected to CCSD(T) were 8% (0.05 eV) for r²SCAN+rVV10, 10% for rev-vdW-DF2, 12% for ωB97M-V, 15% for RPBE-D3 and 17% for HSE06-D3. In 70 random cases, two searches that were at least as thorough as this one differed by over 0.05 eV in five (by up to 1.2 eV, or about 50%), and in a sixth only one of them found a minimum with the molecule whole. So a lower structure is missed in a few per cent or more. In 25 cases, 1.3 to 2 times the area moved the energy by 0.02 eV on average (1%), and 0.19 at most. In 27 cases on nine crystalline faces, a slab half as thick again moved it by 0.01 eV on average (1%) and 0.08 at most, but on rutile TiO₂(110) the thickness moved it by up to 0.3 eV (12%). ", "notes": ["This is one patch of 1.5 nm² of one glass, whose sites differ from each other and from other patches'. It has strained small rings, and hollows about 5 Å deep.", "The energies here count from a higher, metastable form."], "adsorption_energy_eV": {"r²SCAN+rVV10": -0.55, "rev-vdW-DF2": -0.52, "RPBE-D3": -0.54, "HSE06-D3": -0.64, "ωB97M-V": -0.6}, "agreement": "The 5 functionals agree on the sign. They span 0.12 eV, or 22% of r²SCAN+rVV10's value.", "log10_of_the_desorption_rate_per_s": {"about": "Only an estimate, which takes the binding energy for the barrier. Its prefactor of 1e15 per second is assumed, and could be off by two or three powers of ten. Each 0.1 eV of error in the energy is about another, and r²SCAN+rVV10 mostly binds too strongly, so the true rate is probably higher, and may lie outside the range. A reaction may come first.", "150 °C": {"r²SCAN+rVV10": 8, "range_over_the_functionals": [7, 9]}, "300 °C": {"r²SCAN+rVV10": 10, "range_over_the_functionals": [9, 10]}}, "in_r²SCAN+rVV10": {"geometry": {"about": "A bond here is a distance within 0.4 Å of the sum of two covalent radii, or 0.3 Å with H.", "binding": "No atom of it is within bonding distance of the surface, and it has no ordinary hydrogen bond.", "pair_that_comes_nearest_to_a_bond_ang": {"adsorbate Si to surface O": 3.07}, "height_of_its_lowest_Si_over_the_outermost_O_ang": -0.55, "its_most_changed_bonds_free_and_adsorbed_ang": {"Si–Cl": [[2.053, 2.09]], "Si–H": [[1.477, 1.473], [1.477, 1.475], [1.477, 1.477]]}, "largest_move_in_the_slab_but_for_H_ang": {"O": 0.07}, "shortest_distance_to_its_periodic_images_ang": 9.32}, "parts_of_the_energy_eV": {"straining_the_slab": 0.02, "straining_the_adsorbate": 0.02, "joining_the_two_in_those_shapes": -0.59}, "rVV10's_term_within_the_whole_eV": -0.24, "bader_charges_e": {"net_on_the_adsorbate's_atoms": 0.01}, "dipole_of_the_free_adsorbate_debye": 1.23, "shift_of_the_vacuum_level_on_adsorption_eV": -0.01, "vibrations": {"about": "Harmonic and unscaled. The slab is fixed. Modes against the surface are rough, and those under 100 cm⁻¹ aren't listed.", "free_per_cm": [2257, 2256, 2244, 952, 952, 946, 660, 660, 545], "adsorbed_per_cm": [2281, 2269, 2250, 939, 937, 918, 689, 680, 494, 143, 104], "change_of_zero_point_energy_on_adsorption_eV": 0.03}, "other_relaxed_structures": [{"binding": "No atom of it is within bonding distance of the surface. It accepts 2 hydrogen bonds.", "energy_from_the_same_zero_eV": -0.52}], "structure": {"about": "In Å, from the slab's nearest atom, with z along the outward normal.", "cell_ang": [[12.048, 0.0, 0.0], [-0.184, 12.041, 0.0], [0.0, 0.0, 28.0]], "adsorbate": ["Si 4.50 1.01 -0.47", "H 4.22 2.43 -0.18", "H 5.49 0.43 0.46", "H 4.86 0.79 -1.88", "Cl 2.73 -0.05 -0.12"], "nearest_atoms_of_the_slab": ["H 0.00 0.00 0.00", "H 7.64 -1.21 -0.03", "O 7.19 2.45 -0.75", "O 4.23 2.14 -4.53", "O 2.38 4.63 -1.23", "O 2.07 2.30 -2.40", "O 8.48 0.19 -0.50", "H 7.11 3.39 -0.98", "O 7.38 -2.14 0.08", "O 6.50 3.10 -3.61", "O 8.05 1.15 -2.95", "O 1.79 -0.31 -3.48", "O 4.68 5.78 -1.17", "Si 1.27 3.58 -1.75", "Si 5.06 3.51 -4.20", "O -0.81 0.45 -0.24", "Si 8.36 1.54 -1.39", "O 4.06 4.36 -3.26", "Si 3.47 5.39 -2.16", "Si 1.28 1.24 -3.36", "O 7.22 -2.13 -2.58", "O 0.25 2.89 -0.68"]}}, "orbital_levels_from_the_vacuum_eV": {"about": "A thin slab's edges differ from a thick crystal's, and may be those of either face. An empty level within 1.2 eV of the vacuum is left out.", "r²SCAN+rVV10": {"clean_slab_over_the_whole_zone": {"highest_filled": -8.15, "lowest_empty": -1.94}, "free_adsorbate": {"highest_filled": -8.0}, "with_the_adsorbate_on_the_mesh": {"highest_filled": -8.02, "lowest_empty": -1.89, "shares_of_those_on_the_adsorbate": [0.88, 0.02]}}, "HSE06": {"clean_slab_over_the_whole_zone": {"highest_filled": -9.09, "lowest_empty": -1.75}, "free_adsorbate": {"highest_filled": -8.64}, "with_the_adsorbate_on_the_mesh": {"highest_filled": -8.65, "lowest_empty": -1.68, "shares_of_those_on_the_adsorbate": [0.95, 0.03]}}}, "runs_below": "They are those on the slab with its adsorbate, and any that ran out of memory. The references' had like inputs, and are left out with their warnings. The first steps were stopped after six on purpose, which the DFT code can call a failure.", "run_times": ["search for poses with the learned potential PET-MAD-S 1.6.0 and D3 (106 atoms): 1,082 s on 16 vCPUs (Intel Xeon).", "r²SCAN+rVV10 first steps from several poses in the DFT code, 3 runs (106 atoms): 128 to 258 s each on 8 vCPUs (AMD EPYC).", "r²SCAN+rVV10 relaxation, 4 runs (106 atoms): 71 to 111 s each on 8 vCPUs (AMD EPYC).", "r²SCAN+rVV10 forces at displaced structures, for vibrations, in the DFT code (106 atoms): 554 s on 8 vCPUs (AMD EPYC).", "r²SCAN+rVV10 single point, 3 runs (106 atoms): 68 to 161 s each on 8 vCPUs (AMD EPYC).", "rev-vdW-DF2 and RPBE single points (106 atoms): 27 s on 8 vCPUs (AMD EPYC).", "HSE06 single point (106 atoms): 10 s on one H200.", "ωB97M-V single point (106 atoms): 19 s on one H200."]}